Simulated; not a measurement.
{"formula": "Y3Mg7Ru", "space_group": "P6_3/mmc", "property": "dilute substitutional solute", "of": {"solute": "Rh"}, "method": {"name": "r²SCAN supercell, relaxed in a fixed cell and corrected for its strain", "program": "dft", "known_error": "In pure non-magnetic metals, plain r²SCAN missed 22 measured heats of solution by 0.13 eV on average and up to 0.5, 32 changes of volume by 0.6 Å³ and up to 3.8, with transition metals' the worst, and 18 bindings with a vacancy by 0.07 eV and up to 0.2, and all three heats at saturation were 0.3 to 0.7 eV too high; no compound was checked."}, "notes": ["One atom of Rh took the place of one of Ru or Mg or Y in a supercell of 66 atoms that repeats every 10.2 Å, and the atoms were relaxed in the fixed cell. Each of five unlike sites was calculated.", "An element's sites are numbered in the order in which the structure lists them."], "caution": "Some of these results are doubtful; see the notes after them.", "structure": {"cell": {"a": 10.2, "c": 6.056}, "sites": [["Y", "6h", 0.1294, 0.2588, 0.25], ["Mg", "2c", "1/3", "2/3", 0.25], ["Mg", "6g", 0.5, 0, 0], ["Mg", "6h", 0.7736, 0.5472, 0.25], ["Ru", "2a", 0, 0, 0]], "relaxed_in": "r²SCAN", "starting_structure": "a calculated one from the Materials Cloud three-dimensional crystals database, as copied in the data set Massive Atomic Diversity"}, "values": {"replaces": "Ru", "heat_of_solution_from_its_element_eV": -1.66, "chemical_potential_of_the_replaced_atom_for_that_heat_from_its_element_eV": -0.75, "heat_of_solution_at_saturation_eV": 0.07, "change_of_volume_Å3_per_solute_atom": 1.0}, "ground_state": {"method": "r²SCAN", "program": "dft", "energy_above_hull_meV_per_atom": 0, "magnetic_order": "none"}, "notes_on_the_results": {"notes": ["Its heat of solution on Ru is −1.66 eV, counted from fcc Rh (space group Fm-3m), so dissolving it gives off heat. That is for the growth of the host that favours the solute most, with a chemical potential, counted from the element at 0 K, of −0.75 eV for Ru, in equilibrium with solid YMg₂ from the Materials Project and solid Y₆Mg₂₃Ru (structure by analogy). The heat would be −0.97 eV on Mg2, −0.59 eV on Mg3, 0.21 eV on Mg1 and 0.63 eV on Y, in the growth that favours each. So those differences needn't be site preferences. The Rh prefers the site of Ru to that of Mg2 by 0.70 eV where the host is grown poorest in Ru, the site of Ru to that of Mg2 by 0.68 eV where it is poorest in Mg, and the site of Ru to that of Mg2 by 0.37 eV where it is poorest in Y. At saturation the heat on Ru is 0.07 eV, with chemical potentials, counted from the elements at 0 K, of −1.73 eV for Rh and −0.75 eV for Ru, in equilibrium with solid YMgRh (structure by analogy) and solid YMg₃ from the Materials Project. That heat depends on how stable solid YMgRh really is, for which only a predicted structure was used. The higher the heat at saturation, the less dissolves.", "With the Rh on Ru, relaxing moves the nearest atoms: 6 Y by 0.02 Å outwards; 2 Ru by 0.02 Å inwards. The Rh stays on the site, and as nearest neighbours has 6 Y at 2.76 Å and 2 Ru at 3.01 Å. By the cell's stress and the host's bulk modulus, each atom of Rh would swell the crystal by 1.0 Å³, or 4% of a mean atom's volume. The Rh has next to no moment.", "On Mg2 the Rh would change the volume by −18.1 Å³, and has 8 Mg at 2.78 to 3.11 Å. On Mg3 it would change the volume by −13.8 Å³, ends 0.73 Å off the site, and has 4 Y at 2.89 to 3.08 Å and 4 Mg at 2.92 Å. On Mg1 it would change the volume by −12.2 Å³, ends 0.96 Å off the site, and has 6 Mg at 2.73 to 2.86 Å.", "With the Rh on Y, a check fails. Of the 48 atoms over 5.1 Å away, it moves 1 by more than the 0.5 Å that is allowed. The largest such move is Mg's 1.50 Å, so the supercell may be too small for it, or the crystal unstable. That bears only on a much dearer site's figure.", "No site between the atoms was calculated. Each cell was relaxed again after the Rh had been pushed 0.3 Å off its place, so that no symmetry could hold it. That lowered the cell's energy by 0.32 eV for the lone Rh on Mg1, and the results above are for that form. A lower form may still have been missed. Zero-point motion and the entropy of vibrations are left out."]}, "run_times": {"this_property": ["Choice of a supercell: 2 s on 16 vCPUs (AMD EPYC).", "r²SCAN single point, 15 runs: from 15 s (22 atoms, 432 k-points) to 3.1 min (66 atoms, 144 k-points) on 16 vCPUs (AMD EPYC), summing to 24 min.", "r²SCAN relaxation in a fixed cell, 16 runs (66 atoms, 18 k-points): from 25 s (3 steps) to 2.9 min (14 steps) on 16 vCPUs (AMD EPYC), summing to 21 min.", "Together these used 12 vCPU-hours.", "Its runs, timed or not, include those on the perfect crystal, but not any shared ones behind its elements' energies and its competing phases."]}}